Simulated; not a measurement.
{"formula": "TiPt8", "space_group": "I4/mmm", "property": "Raman spectrum", "method": {"name": "harmonic modes at Γ, from force constants by perturbation theory in r²SCAN", "program": "The DFT code, with our own scripts for the modes and their symmetries", "known_error": "In our tests on 8 metals, half of 23 measured Raman lines were met within 2.1%, but three were 13 to 15% off."}, "notes": ["The lines' areas aren't calculated.", "The k-points can move a metal's low modes far: in our tests a denser mesh raised one by half in one metal, and made a large imaginary one real in another.", "The values leave out spin–orbit coupling."], "caution": "Some of these results are doubtful; see the notes after them.", "structure": {"cell": {"a": 8.346, "c": 3.915}, "sites": [["Ti", "2a", 0, 0, 0], ["Pt", "8h", 0.3382, 0.3382, 0], ["Pt", "8i", 0.3289, 0, 0]], "relaxed_in": "r²SCAN", "starting_structure": "a measured one from the Crystallography Open Database"}, "values": {"lines_allowed_by_symmetry": 8, "strongest_line_cm-1": null, "strongest_line_percent_of_area": null, "strongest_line_efficiency_1e-9_per_cm_per_sr": null, "total_efficiency_1e-9_per_cm_per_sr": null, "lines": [{"frequency_cm-1": 97, "symmetry": "B2g", "kinetic_energy_and_motion": "Pt 100%"}, {"frequency_cm-1": 102, "symmetry": "Eg", "kinetic_energy_and_motion": "Pt 100%"}, {"frequency_cm-1": 110, "symmetry": "B1g", "kinetic_energy_and_motion": "Pt 100%"}, {"frequency_cm-1": 154, "symmetry": "A1g", "kinetic_energy_and_motion": "Pt 100%"}, {"frequency_cm-1": 155, "symmetry": "B2g", "kinetic_energy_and_motion": "Pt 100%"}, {"frequency_cm-1": 157, "symmetry": "Eg", "kinetic_energy_and_motion": "Pt 100%"}, {"frequency_cm-1": 172, "symmetry": "A1g", "kinetic_energy_and_motion": "Pt 100%"}, {"frequency_cm-1": 182, "symmetry": "B1g", "kinetic_energy_and_motion": "Pt 100%"}], "optical_modes_by_where_symmetry_allows_them": {"Raman": "2A1g + 2B1g + 2B2g + 2Eg", "infrared": "2A2u + 4Eu", "neither Raman nor infrared": "2A2g + B1u + B2u"}}, "ground_state": {"method": "r²SCAN", "program": "dft", "energy_above_hull_meV_per_atom": 0, "magnetic_order": "none"}, "notes_on_the_results": {"notes": ["In r²SCAN the crystal has no gap, so any laser would be in resonance.", "A separate calculation of its harmonic spectrum, by frozen waves, found no imaginary mode at its own wavevectors."]}, "run_times": {"this_property": ["r²SCAN DFPT Γ-point phonons with their ground state (9 atoms, 648 k-points): 6.2 min on 16 vCPUs (AMD EPYC)."]}}